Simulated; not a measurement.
{"formula": "Pd3Ag", "space_group": "Cmmm", "property": "orbital make-up of the electronic states", "method": {"name": "r²SCAN, with Löwdin's projections of the states", "program": "our DFT code", "known_error": "In our tests on 61 crystals, our DFT code and VASP agreed within 0.05 eV on a centre and 1 point on a share nine times in ten, but another choice of orbitals often changes a share by 10 to 60% of itself, and typically moves a centre by 0.1 eV, or by 0.3 for an early metal's d and 0.7 for a metal's p."}, "notes": ["Our DFT code projects the states on free atoms' orbitals, made orthogonal by Löwdin's method, and our own script averages over energy, so counts and shares are approximate.", "A shell's centre is the mean energy of the middle 80% of its filled states, over all its element's atoms, and its marks are the means around their 10% and 90% points. Its count includes its share of the bonds, so a formally empty shell has one too.", "Energies are from the Fermi level, and states are counted down to −12 eV. A shell may have gaps between its marks, so its centre is a mean and needn't be a level. Weight in a distant band can pull a mark far out, and the centre too.", "Densities of states are of both spins, and are converged to about 5%, except beside narrow peaks and in dips. Those at the Fermi level are averaged over about 0.1 eV, so beside a steep edge they take in its tail.", "The rest of the states lies in shells that aren't named, such as most elements' outer s, or in no orbital, as between the atoms. Most metals' empty p shells aren't projected on, so their neighbours' counts and shares take in part of that weight."], "caution": "The crystal's structure or ground state is in some doubt; see the notes after the results.", "values": {"filled_shells": {"Pd 4d": {"electrons_per_atom": 9.3, "centre_eV": -2.25, "lower_mark_eV": -4.4, "upper_mark_eV": -0.5}, "Ag 4d": {"electrons_per_atom": 9.8, "centre_eV": -4.16, "lower_mark_eV": -5.3, "upper_mark_eV": -1.8}}, "states_at_the_fermi_level_per_eV_per_atom": 0.98, "mean_states_per_eV_per_atom_in_ranges_from_the_fermi_level": {"−1.5 to 0 eV": 1.83, "−0.3 to 0 eV": 1.26, "0 to 0.3 eV": 0.72, "0 to 1.5 eV": 0.35}, "shares_at_the_fermi_level_percent": {"Pd 4d": 90, "Ag 4d": 2, "the rest": 8}, "states_at_the_fermi_level_per_eV_per_atom_of_its_element": {"Pd 4d": 1.18, "Ag 4d": 0.064}}, "structure": {"cell": {"a": 5.553, "b": 8.033, "c": 2.77}, "sites": [["Pd", "2a", 0, 0, 0], ["Pd", "4f", 0.25, 0.25, 0.5], ["Ag", "2b", 0.5, 0, 0]], "relaxed_in": "r²SCAN", "starting_structure": "a calculated one, made by putting other elements into a structure from the Materials Project or the Crystallography Open Database and relaxing it with the learned potential PET-OMat"}, "ground_state": {"method": "r²SCAN", "program": "our DFT code", "energy_above_hull_meV_per_atom": 5, "magnetic_order": "ferromagnetic", "kind_of_order_is_decided_in_this_method": false}, "notes_on_the_results": {"notes": ["Within 1.5 eV of the Fermi level the density of states, per eV and atom and averaged over about 0.1 eV, is highest (2.35) at −0.70 eV. Within 1.5 eV of the Fermi level it is lowest (0.24) at +0.80 eV.", "The remaining notes are on the crystal's structure and ground state.", "The magnetic order is undecided, since the lowest states are too close to rank with confidence. DFT often gives a metal weak moments that the real one lacks, so this one's may not be real."]}, "run_times": {"this_property": ["Our DFT code, r²SCAN single point with density of states, 3 runs (4 atoms, 5,400-point k-mesh for the density of states, spin-polarised): from 22 s (832 k-points) to 45 s (2,736 k-points) on 16 vCPUs (AMD EPYC), summing to 1.8 min."]}}